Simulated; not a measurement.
{"formula": "BiInS2", "space_group": "R3m", "property": "spin–orbit splittings at the band edges", "method": {"name": "r²SCAN with spin–orbit coupling", "program": "dft", "known_error": "In our tests on 11 semiconductors with no atom heavier than tellurium, r²SCAN's split-off energies were typically 5% under the measured ones (in Carrier and Wei, arXiv:cond-mat/0403409), while its gaps are usually too narrow, and its spin splittings have had only one test against measurement (Sakano et al., arXiv:1205.3005)."}, "notes": ["The bands, and so the gap, were made self-consistent with spin–orbit coupling, with no atom moved.", "Coordinates of k are in the reciprocal axes of the conventional cell.", "The remaining notes are on the crystal's structure and ground state.", "The ground state's two gaps alone don't show whether spin–orbit coupling has inverted the bands.", "Without spin–orbit coupling, the gap in r²SCAN+rVV10 of a compound of Pb, Bi or Po can be far wider than the real one, as it is in PbTe and Bi₂Te₃.", "With spin–orbit coupling a gap in r²SCAN+rVV10 is usually too narrow, unless the bands are inverted, so it needn't be nearer the real one than the gap without."], "caution": "Some of these results are doubtful; see the notes after them.", "values": {"r²SCAN_gap_without_the_coupling_eV": 0.84, "r²SCAN_gap_with_the_coupling_eV": 0.2, "valence_top_at": "near k = (0.02, 0.04, 0.02)", "conduction_bottom_at": "near k = (0.02, 0.04, 0.02)", "valence_spin_splitting_meV": 200, "valence_spin_splitting_coefficient_α_eV_Å": 1.2, "conduction_spin_splitting_meV": 430, "conduction_spin_splitting_coefficient_α_eV_Å": 2.6}, "structure": {"cell": {"a": 4.005, "c": 23.126}, "sites": [["Bi", "3a", 0, 0, 0], ["In", "3a", 0, 0, 0.1786], ["S", "3a", 0, 0, 0.3982], ["S", "3a", 0, 0, 0.5892]], "relaxed_in": "r²SCAN+rVV10", "starting_structure": "a calculated one from the Alexandria database"}, "ground_state": {"method": "r²SCAN+rVV10", "program": "dft", "energy_above_hull_meV_per_atom": 181, "magnetic_order": "none"}, "notes_on_the_results": {"notes": ["In so narrow a gap the coupling may have inverted the bands, which this calculation doesn't check.", "Without the coupling, neither edge is a threefold level that lies clear of the other bands, so no split-off energy is given.", "Spins at the valence edge: the band's two branches lie 204 meV apart. The edge lies 0.087 Å⁻¹ from Γ, where time reversal makes them meet, and 141 meV higher than the band there. Near Γ they part by 2αk, with a linear coefficient α of 1.22 eV Å across [0 0 1] and next to nothing along it. The spins circle round the point at right angles to k, in Rashba's pattern. Their component along any one axis makes up at most 50% of their squared length, with each direction of k weighted by its splitting squared. Rashba's pattern makes up 100% of the spins' squared length, with the same weights.", "Spins at the conduction edge: the band's two branches lie 425 meV apart. The edge lies 0.089 Å⁻¹ from Γ, where time reversal makes them meet, and 215 meV lower than the band there. Near Γ they part by 2αk, with a linear coefficient α of 2.64 eV Å across [0 0 1] and next to nothing along it. The spins circle round the point at right angles to k, in Rashba's pattern. Their component along any one axis makes up at most 50% of their squared length, with each direction of k weighted by its splitting squared. Rashba's pattern makes up 100% of the spins' squared length, with the same weights.", "The remaining notes are on the crystal's structure and ground state.", "Another structure of this formula, one from Alexandria in space group P2_1/m, lies 151 meV per atom below the crystal."]}, "run_times": {"this_property": ["r²SCAN single point, 2 runs (4 atoms): 4 s (100 k-points) and 7 s (432 k-points) on 4 vCPUs (AMD EPYC).", "r²SCAN single point with band energies, 3 runs (4 atoms, 256 k-points): from 5 s (bands at 15 k-points) to 9 s (bands at 150 k-points) on 4 vCPUs (AMD EPYC), summing to 20 s.", "r²SCAN+SOC single point with band energies (4 atoms, 196 k-points, with a search for the band edges over many further k-points): 12 s on 16 vCPUs (AMD EPYC).", "Together these used 5.3 vCPU-minutes."]}}